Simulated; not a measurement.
{"formula": "Ca3Ni4Zn4", "space_group": "I-43m", "property": "optical response and colour of a metal", "method": {"name": "r²SCAN", "program": "dft", "known_error": "In our tests on 21 metals, its reflectance near 633 nm missed the measured one by 4 percentage points in the median, but by 19 to 28 in copper, TiN and AuAl₂, and in an earlier test by 38 in VN."}, "notes": ["The spectrum is that of independent particles, without local fields or spin–orbit coupling. The free electrons' damping isn't calculated, but taken as 0.1 eV. The transitions between bands are smeared by 0.1 eV, and their lifetimes, which would smooth peaks and dips, are left out.", "A reflectance is a flat surface's at normal incidence, and the colour is that of its mirror reflection in daylight. They and ε are means over polarisations. The film is free-standing and has that mean ε, and the sunlight is AM1.5G. The sphere is far smaller than the wavelength, and a value for a range is a mean over photon energy.", "The lowest plasmon is taken as the first energy at which ε₁ rises through zero with an ε₂ under 2, or under 5 if that zero is sharp. The strongest peak of energy loss can lie far higher. Over 8 eV ε₁ often grazes zero, so the plasmon can be many eV wide, and another zero could have counted. Its energy hasn't been tested against measurement."], "values": {"unscreened_plasma_energy_of_free_electrons_eV": 3.41, "lowest_plasmon_eV": 12.13, "interband_onset_eV": null, "reflectance_percent": {"450 nm": 47, "550 nm": 58, "633 nm": 60, "650 nm": 62}, "permittivity_at_633_nm": {"ε1": -6.9, "ε2": 11}, "interband_ε2": {"0.5 eV": 87, "0.75 eV": 41, "1 eV": 43, "1.25 eV": 29, "1.5 eV": 19, "2 eV": 11, "3 eV": 8.2, "5 eV": 4.6}, "plasmonic_quality_−ε1/ε2_at_633_nm": 0.61, "colour_CIELAB": {"L*": 80, "a*": -3, "b*": 9, "C*": 10}, "sunlight_absorbed_by_an_opaque_piece_percent": 36, "daylight_through_a_10_nm_film_percent": 36, "absorption_of_a_small_sphere_in_water_um2_per_um3": {"400 to 700 nm": 27, "700 to 1350 nm": 5.0}, "mean_interband_ε2_from_800_to_2500_nm": 41}, "structure": {"cell": {"a": 7.33}, "sites": [["Ca", "6b", 0, 0.5, 0.5], ["Ni", "8c", 0.1168, 0.1168, 0.1168], ["Zn", "8c", 0.3005, 0.3005, 0.3005]], "relaxed_in": "r²SCAN", "starting_structure": "a calculated one from the Alexandria database"}, "ground_state": {"method": "r²SCAN", "program": "dft", "energy_above_hull_meV_per_atom": 0, "magnetic_order": "none"}, "notes_on_the_results": {"notes": ["With the transitions between bands, the lowest plasmon lies at 12.13 eV, where the mean ε₁ rises through zero and ε₂, with the free electrons' part, is 0.78.", "The mean ε₂ of the transitions between bands is already over 1 at 0.3 eV, the lowest energy that is looked at, so no onset is given. A clear window, in which it stays under 1 just above the plasmon, is looked for only where the plasmon lies under 5 eV.", "The absorption of a small sphere of it in water has no strong, clear peak between 0.5 and 5 eV, but rises to 90 μm² per μm³ by 5 eV. The sphere's plasmon needs ε₁ near −3.5 and a small ε₂."]}, "run_times": {"this_property": ["r²SCAN single point with independent-particle optics (11 atoms, 7×7×7 k-mesh, 170 bands, k·p interpolation between the k-points): 67 s on 4 vCPUs (AMD EPYC)."]}}